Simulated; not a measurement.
{"formula": "Li2PbGeO4", "space_group": "Pmn2_1", "property": "refractive index and optical absorption", "method": {"name": "r²SCAN by independent particles, moved to HSE06's gap, without excitons, local fields, phonons or spin–orbit coupling", "program": "dft", "known_error": "In our tests on 54 crystals with direct gaps over 1.2 eV, it missed the refractive index measured below the gap by 3% on average, while Abbe numbers were about a quarter too high, and absorption near the edge was often only half the measured."}, "notes": ["If p, d or f levels of Pb form a band edge, spin–orbit coupling mixes them, which can shrink the spread between polarisations.", "The onsets share the error of HSE06's gap. In our tests on 56 compounds of Tl, Pb or Bi, HSE06 without spin–orbit coupling missed the measured gap by 0.5 eV on average, and was usually too wide.", "Coordinates of k are in the reciprocal axes of the conventional cell.", "The remaining notes are on the crystal's structure and ground state.", "The gap in r²SCAN is typically 20 to 30% too narrow, by our tests.", "With spin–orbit coupling a gap in r²SCAN is usually too narrow, so it needn't be nearer the real one than the gap without."], "caution": "Some of these results are doubtful; see the notes after them.", "structure": {"cell": {"a": 7.419, "b": 5.066, "c": 5.32}, "sites": [["Li", "4b", 0.2466, 0.1839, 0], ["Pb", "2a", 0, 0.2614, 0.4686], ["Ge", "2a", 0, 0.7156, 0.0113], ["O", "2a", 0, 0.3654, 0.0329], ["O", "2a", 0, 0.8107, 0.3332], ["O", "4b", 0.1904, 0.8365, 0.8539]], "relaxed_in": "r²SCAN", "starting_structure": "a calculated one from the Alexandria database"}, "values": {"refractive_index_at_long_wavelengths": 1.98, "electronic_permittivity": 3.92, "refractive_index_at_589_nm": 2.04, "refractive_index_at_589_nm_by_polarisation": {"along a": 2.05, "along b": 2.04, "along c": 2.03}, "birefringence_at_long_wavelengths": 0.016, "birefringence_at_589_nm": 0.018, "abbe_number": 23, "onset_of_direct_absorption_at_1_per_μm_eV": 4.41, "onset_above_band_gap_eV": 0.0, "onset_of_direct_absorption_at_10_per_μm_eV": 4.74, "direct_absorption_at_589_nm_per_μm": 0, "efficiency_of_an_ideal_solar_cell_0.5_μm_thick_by_direct_absorption_percent": 0.0}, "ground_state": {"method": "r²SCAN", "program": "dft", "energy_above_hull_meV_per_atom": 25, "magnetic_order": "none"}, "notes_on_the_results": {"notes": ["Every transition is moved up by 0.70 eV, which makes the least direct gap 4.41 eV, as in HSE06. That is also its band gap.", "The transition across r²SCAN's least direct gap, at the zone-boundary point k = (0.5, 0, 0.5), is allowed: its Kane energy 2|p|²/m is 2.92 eV, as a mean over polarisations (2.5 along a, 0.00 along b and 6.2 along c). Several states lie at each end, and the Kane energy is summed over those at one end.", "Some polarisation reaches 1 per μm at 4.41 eV, and at 4.76 eV all of them do, a spread of 0.35 eV. By axis, it is first reached at 4.41 eV along a, 4.76 eV along b and 4.41 eV along c.", "Up to 11 eV, the mean ε₂, smoothed by 0.1 eV, has peaks of 3.7 at 5.1 eV and 6.7 at 6.6 eV.", "Spin–orbit coupling, which is left out, narrows the least direct gap by 0.31 eV, and may move the onsets by as much."]}, "run_times": {"this_property": ["HSE06 single point with band energies (16 atoms, 36 k-points, bands at 7 k-points): 17 s on 16 vCPUs (Intel Xeon).", "r²SCAN single point with independent-particle optics (16 atoms, 90 k-points, 45-point k-mesh for the optics, 103 bands, k·p interpolation between the k-points): 36 s on 4 vCPUs (Intel Xeon).", "r²SCAN single point with independent-particle optics (16 atoms, 90 k-points, 1 k-point for the optics, 27 empty bands): 22 s on 4 vCPUs (Intel Xeon).", "Together these used 8.4 vCPU-minutes."]}}